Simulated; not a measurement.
{"formula": "Cs3TlNp3Se8", "space_group": "R-3m", "property": "magnetic ground state among collinear orders", "method": {"name": "r²SCAN+rVV10", "program": "dft", "known_error": "On compounds of Ce, Yb and the actinides in our tests, it told rightly whether a magnet has a net moment or is an antiferromagnet in 29 of 41, and gave moments to 30 of 43 that have no magnetic order."}, "notes": ["The moments are spins alone, and a site's is that within a sphere whose radius is about 0.4 of its atom's shortest bond.", "A label such as Se1 counts that element's sites, in the structure's order.", "The values with spin–orbit coupling rest on a further run, with no atom moved and the spins started along c. All the others leave it out. A small change in an actinide's spin doesn't show that the coupling matters little.", "A partly filled 5f shell has several states in r²SCAN, and a calculation can end in one that is up to 0.1 eV per atom above the lowest, with another gap and another ranking of the magnetic orders.", "The moments on neptunium are the spins alone, without the orbital moment, which opposes the spin and is usually as large or larger. The real moments on neptunium, and their order, may be quite different, or they may vanish.", "r²SCAN puts the filled 5f levels of neptunium too high and the empty ones too low, so the real gap may be much wider than r²SCAN's.", "The ground state's band edges weren't searched for again with spin–orbit coupling, so its gap with that may be too wide. The ground state's two gaps alone don't show whether spin–orbit coupling has inverted the bands."], "caution": "Some of these results are doubtful; see the notes after them.", "structure": {"cell": {"a": 8.53, "c": 24.926}, "sites": [["Cs", "9d", 0.5, 0, 0.5], ["Tl", "3a", 0, 0, 0], ["Np", "9e", 0.5, 0, 0], ["Se", "6c", 0, 0, 0.2708], ["Se", "18h", 0.1578, 0.8422, 0.6045]], "relaxed_in": "r²SCAN+rVV10", "starting_structure": "a calculated one from the Alexandria database"}, "values": {"magnetic_order": "antiferromagnetic", "net_moment_μB_per_formula_unit": 0.0, "site_moments_μB": {"Np": [3.44, -3.44, 3.11, -3.11], "Se1": [0.06, -0.06, 0.02, -0.02], "Se2": [0.13, -0.13, 0.09, -0.09, 0.0]}, "with_spin_orbit": {"sizes_of_spin_moments_μB": {"Np": {"from": 2.94, "to": 3.24}}}, "without_it_on_the_same_k_points": {"sizes_of_spin_moments_μB": {"Np": {"from": 3.11, "to": 3.43}}}}, "ground_state": {"method": "r²SCAN+rVV10", "program": "dft", "energy_above_hull_meV_per_atom": 39}, "notes_on_the_results": {"notes": ["By their coarse meshes of k-points, the list's energies can be several meV off.", "Spins are opposed in 1/3 of the Np–Np pairs at 4.26 Å. The spins form (012) layers 3.2 Å apart, two up and two down.", "This is the lowest state found from five collinear starts. The list's distances and energies, per Np, are from rougher runs with fewer k-points, on the structure relaxed from parallel spins. With the two compared states relaxed and with the full k-points, this state lies 19.4 meV per Np below parallel spins. The list leaves out further states, from +55 up.", "In its magnetic order, a distortion strains the crystal by up to 0.7% and shifts atoms by up to 0.04 Å, which is averaged out in the structure that is given. Before that averaging, 1/3 of Np has 6 Se (4 at 2.83, 1 at 2.88 and 1 at 2.89 Å) and 2/3 has 6 Se (2 at 2.86, 2 at 2.88 and 2 at 2.93 Å)."]}}